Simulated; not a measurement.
{"formula": "CePtCd", "space_group": "P-62m", "property": "electric field gradients and quadrupole couplings", "method": {"name": "r²SCAN", "program": "dft", "known_error": "These runs use the DFT code's usual PAW data, as the ground state did."}, "notes": ["The gradients are for atoms at rest. Vzz is the tensor's principal value of largest size. A site's number counts its element's sites in the structure's order.", "Spin–orbit coupling is left out, which can move the gradients at and beside Ce and Pt. In our tests it moved some heavy elements' by next to nothing, and Bi's in Bi₂Se₃ by over half.", "The gradients are those of the magnetic state, whose order, uneven filling of the orbitals or slight distortion can give a site a gradient or an asymmetry that the structure's symmetry forbids. Where it makes a site's atoms differ, the largest is given.", "The remaining notes are on the crystal's structure and ground state.", "r²SCAN leaves the 4f electron of trivalent Ce at the Fermi level, which can make an insulator a metal. A partly filled 4f shell has several states in r²SCAN, and a calculation can end in one that is up to 0.1 eV per atom above the lowest.", "r²SCAN can give a metal moments that are too large, or that the real one lacks, and can choose the wrong order."], "caution": "Some of these results are doubtful; see the notes after them.", "values": {"sites": {"Ce": {"Vzz_1e21_V_per_m2": null}, "Pt1": {"Vzz_1e21_V_per_m2": 2.15, "asymmetry": 0.05, "Vzz_axis": "along c"}, "Pt2": {"Vzz_1e21_V_per_m2": 29.3, "asymmetry": 0.0, "Vzz_axis": "along c"}, "Cd": {"Vzz_1e21_V_per_m2": 3.71, "asymmetry": 0.61}}}, "structure": {"cell": {"a": 7.679, "c": 4.069}, "sites": [["Ce", "3f", 0.4088, 0, 0], ["Pt", "1a", 0, 0, 0], ["Pt", "2d", "1/3", "2/3", 0.5], ["Cd", "3g", 0.7518, 0, 0.5]], "relaxed_in": "r²SCAN", "starting_structure": "a calculated one from the Materials Project"}, "ground_state": {"method": "r²SCAN", "program": "dft", "energy_above_hull_meV_per_atom": 0, "magnetic_order": "ferromagnetic", "kind_of_order_is_decided_in_this_method": false}, "notes_on_the_results": {"notes": ["In 10²¹ V/m², Vzz comes out as +2.77 (asymmetry 0.74) at Ce. That isn't given as a value, since the f shell may be partly filled, and this calculation can't be relied on for which of its orbitals are filled.", "At Pt1, a coarser mesh of k-points changes the gradient by 16%.", "By Löwdin's projections in the DFT code, Pt1's d orbitals hold 9.26 electrons, and dxy + dx²−y² − (dxz + dyz)/2 − dz² is −0.05, with z along the axis of Vzz; Pt2's d orbitals hold 9.08 electrons, and dxy + dx²−y² − (dxz + dyz)/2 − dz² is +0.03, with z along the axis of Vzz. These counts move charge from anions to cations, so they compare only between sites with like neighbours, and to about 0.03 electron. A positive imbalance makes Vzz more positive, but uneven p orbitals, which aren't counted, often outweigh it.", "The gradient at Pt1 and Pt2 is what is left of large parts that cancel.", "At Cd, a coarser mesh of k-points may change the gradient by up to a quarter, or by 0.04 × 10²¹ V/m² where it is small.", "We haven't compared a gradient at Pt1 and Pt2 with measurement, so the known error doesn't cover it.", "The remaining notes are on the crystal's structure and ground state.", "The magnetic order is undecided, since the lowest states are too close to rank with confidence."]}, "run_times": {"this_property": ["r²SCAN single point with electric field gradients (18 atoms, 448 k-points, spin-polarised): 13 min on 16 vCPUs (Intel Xeon).", "r²SCAN single point with electric field gradients on a coarser k-mesh as a check (18 atoms, 224 k-points, spin-polarised): 8.5 min on 16 vCPUs (Intel Xeon).", "r²SCAN single point, with its SCF unconverged (18 atoms, 224 k-points, spin-polarised): 27 min on 16 vCPUs (AMD EPYC).", "r²SCAN single point (18 atoms, 224 k-points, spin-polarised): 86 min on 32 vCPUs (Intel Xeon).", "Together these used 59 vCPU-hours."]}}